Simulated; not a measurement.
{"formula": "V2Fe3Si", "space_group": "P6_3/mmc", "property": "plasma frequency and Fermi velocity", "method": {"name": "r²SCAN", "program": "The DFT code and BoltzTraP2 26.3.1", "known_error": "In our tests on 28 metals, its plasma frequencies missed the measured ones by 13% in the median and were mostly too high, most of all in the magnets Fe and FeSn, at 1.7 and 2.6 times the measured."}, "notes": ["BoltzTraP2 interpolated the bands from 120 irreducible k-points. The sums over the Fermi surface are at 300 K, without spin–orbit coupling. The plasma frequency is Drude's, unscreened. All electrons are taken to have one mean free path λ, which isn't calculated. Correlations that make electrons heavier are left out.", "These are the figures of the magnetic order that is given, and can change much with that order.", "The remaining notes are on the crystal's structure and ground state.", "r²SCAN puts the magnetic metals Cr, Fe and Co too low in energy beside many of their compounds, so one that has been made can seem unstable, most of all where that element is among its competing phases.", "r²SCAN can give a metal moments that are too large, or that the real one lacks, and can choose the wrong order."], "caution": "The crystal's structure or ground state is in some doubt; see the notes after the results.", "structure": {"cell": {"a": 4.674, "c": 7.664}, "sites": [["V", "4f", "1/3", "2/3", 0.0624], ["Fe", "6h", 0.8284, 0.6568, 0.25], ["Si", "2a", 0, 0, 0]], "relaxed_in": "r²SCAN", "starting_structure": "a calculated one from the Alexandria database"}, "values": {"plasma_frequency_eV": 2.29, "rms_fermi_velocity_1e5_m_per_s": 1.57, "resistivity_times_mean_free_path_1e-16_ohm_m2": 15.8, "lowest_plasma_frequency_eV": 1.87, "highest_plasma_frequency_eV": 2.95, "resistivity_times_mean_free_path_along_best_axis_1e-16_ohm_m2": 9.7, "resistivity_times_mean_free_path_along_worst_axis_1e-16_ohm_m2": 23.1}, "ground_state": {"method": "r²SCAN", "program": "dft", "energy_above_hull_meV_per_atom": 86, "magnetic_order": "antiferromagnetic", "kind_of_order_is_decided_in_this_method": false}, "notes_on_the_results": {"notes": ["The plasma frequency is 1.87 eV in the ab plane and 2.95 along c, with a root mean square of 2.29. On their own k-mesh, these sums have 0.99 states per eV and atom at the Fermi level.", "The resistivity times λ is 23.1 × 10⁻¹⁶ Ω m² in the ab plane and 9.70 along c, with a harmonic mean of 15.8.", "The remaining notes are on the crystal's structure and ground state.", "The magnetic order is undecided, since the lowest states are too close to rank with confidence."]}, "run_times": {"this_property": ["r²SCAN single point with band energies, 3 runs (12 atoms, 847 k-points, spin-polarised): from 15 s (bands at 56 k-points) to 43 s (bands at 320 k-points) on 16 vCPUs (AMD EPYC), summing to 79 s.", "BoltzTraP2, band interpolation and Boltzmann transport, 2 runs (12 atoms, 18 bands): 7 s (56 irreducible k-points) and 7 s (120 irreducible k-points) on 4 vCPUs (AMD EPYC).", "Together these used 22 vCPU-minutes."]}}